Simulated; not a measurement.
{"formula": "Fr2Fe2Cl7", "space_group": "Cm", "property": "Bader charges", "method": {"name": "r²SCAN+U+rVV10 (U = 2.5 eV on Fe), with Bader's analysis of the density", "program": "our DFT code", "known_error": "In our tests on over 100 crystals, our DFT code's and VASP's mean charges of an element differed by 0.01 e in the median, and by about 0.3 e at most, in perchlorates, where our DFT code's match a calculation with all the electrons."}, "notes": ["Sites are numbered by element in the order of the structure's list, and are given only where an element's atoms differ by 0.05 e or more.", "A Bader charge is not an oxidation state: in a salt it's usually smaller, and in an alloy it also counts how the atoms share the space.", "Our own script averages the atoms' charges, and gives any maximum of the density on a bond between two like atoms of a non-metal or metalloid to those atoms.", "The values leave out spin–orbit coupling.", "The remaining notes are on the crystal's structure and ground state.", "Nearly all the compounds of Fr from which the hull is built are copies of like elements' compounds, so a missing competing phase is likelier than usual.", "In our tests on five chlorides and bromides, the gap in r²SCAN with a U was up to 1.5 eV too narrow.", "r²SCAN+U+rVV10 can choose the wrong magnetic order, or give one to a crystal that really has none.", "With a U, an order of the d orbitals can distort a crystal far more than it really does."], "caution": "The crystal's structure or ground state is in some doubt; see the notes after the results.", "structure": {"cell": {"a": 11.619, "b": 12.426, "c": 6.142, "beta": 119.85}, "sites": [["Fr", "4b", 0, 0.2094, 0], ["Fe", "2a", 0.2222, 0, 0.5931], ["Fe", "2a", 0.7197, 0, 0.358], ["Cl", "2a", 0.2488, 0, 0.2578], ["Cl", "2a", 0.5081, 0, 0.0618], ["Cl", "2a", 0.739, 0, 0.7335], ["Cl", "4b", 0.1833, 0.1655, 0.6867], ["Cl", "4b", 0.3153, 0.3523, 0.3231]], "relaxed_in": "r²SCAN+U+rVV10 (U = 2.5 eV on Fe)", "starting_structure": "a guess, made by putting other elements into another crystal's structure, with its cell estimated from like compounds, by learned potentials and a fit to DFT's volumes"}, "values": {"mean_charges_e": {"Fr": 0.9, "Fe": 1.44, "Cl": -0.67}, "charges_of_unlike_sites_e": {"Fe1": 1.27, "Fe2": 1.6, "Cl1": -0.7, "Cl2": -0.64, "Cl3": -0.62, "Cl4": -0.72, "Cl5": -0.64}, "mean_basin_volumes_Å3": {"Fr": 42.2, "Fe": 13.7, "Cl": 35.1}}, "ground_state": {"method": "r²SCAN+U+rVV10", "program": "our DFT code", "energy_above_hull_meV_per_atom": 103, "magnetic_order": "ferromagnetic", "kind_of_order_is_decided_in_this_method": false}, "notes_on_the_results": {"notes": ["The basins leave out 7% of the cell, where the density is under 0.001 electrons per bohr³.", "The remaining notes are on the crystal's structure and ground state.", "The crystal's relaxation began in space group C2/m with 11 atoms in the primitive cell, and didn't keep that symmetry.", "The magnetic order is undecided, since an order that lay near or below parallel spins in rougher runs has no final run on this structure."]}, "run_times": {"this_property": ["Our DFT code, r²SCAN+U+rVV10 single point with Bader charges (11 atoms, 96 k-points, spin-polarised): 88 s on 16 vCPUs (Intel Xeon)."]}}